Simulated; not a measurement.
{"formula": "SrAgAs", "space_group": "P6_3/mmc", "property": "lattice thermal conductivity", "of": {"temperature_K": 300}, "method": {"name": "the phonons' Boltzmann equation with three-phonon, four-phonon and isotope scattering, and wave-like tunnelling between branches, on forces from r²SCAN", "program": "The DFT code, phono3py 4.13 and FourPhonon 1.3, with our own scripts for the force constants", "known_error": "In our test of r²SCAN near 300 K on 44 crystals that are bonded in three dimensions, it lay typically 13% above single crystals' measured values and 50% above polycrystals', and one in ten was off by a factor of 2."}, "notes": ["The conductivity is a mean over directions, for the perfect lattice as it is at 0 K, whether or not that survives to this temperature.", "The force constants were fitted to the forces in 92 randomly displaced supercells, without the long-range forces of Born charges, for which the crystal's gap in r²SCAN is too narrow.", "The strongest bonds set the cubic forces' share, which says little of a loosely held atom.", "The carriers' medians are weighted by the heat that each mode carries, and that of the free path needn't be the product of the other two. These medians follow whichever modes still carry the heat, so more scattering can raise them.", "Branches are counted from the lowest at each wavevector.", "The phonons' mesh has 2,025 wavevectors, and a listed mode's share of the heat is that of all its equivalent wavevectors together. The modes nearest Γ also stand for the longer waves that the mesh misses, so their shares, and those of the lowest frequencies, depend on the mesh.", "Tunnelling between branches is in the conductivity, and is left out of the shares of the heat and of the medians.", "The grains' walls are taken to scatter every phonon. The values by axis within one grain have the bulk crystal's tunnelling.", "Wavevectors q are in the reciprocal axes of the conventional cell."], "caution": "The crystal's structure or ground state is in some doubt; see the notes after the results.", "structure": {"cell": {"a": 4.537, "c": 8.379}, "sites": [["Sr", "2a", 0, 0, 0], ["Ag", "2c", "1/3", "2/3", 0.25], ["As", "2d", "1/3", "2/3", 0.75]], "relaxed_in": "r²SCAN", "starting_structure": "a measured one from the Crystallography Open Database"}, "values": {"conductivity_W_per_m_K": 2.5, "conductivity_by_axis_W_per_m_K": {"a": 2.7, "b": 2.7, "c": 2.1}, "isotopically_pure_conductivity_W_per_m_K": 2.5, "conductivity_in_100_nm_grains_W_per_m_K": 1.9, "conductivity_by_axis_within_one_100_nm_grain_W_per_m_K": {"a": 2.1, "b": 2.1, "c": 1.5}, "frequency_below_which_heat_is_carried_in_100_nm_grains_cm-1": {"50%": 58, "90%": 105}, "percent_of_heat_by_the_lowest_three_branches_in_100_nm_grains": 57, "lattice_thermal_diffusivity_mm2_per_s": 1.5, "isochoric_heat_capacity_MJ_per_m3_K": 1.62, "heat_carriers": {"median_free_path_nm": 16, "median_speed_km_per_s": 2.0, "median_lifetime_ps": 9.3, "percent_of_heat_capacity_that_carries_half_the_heat": 1.8}, "frequency_below_which_heat_is_carried_cm-1": {"50%": 51, "90%": 98}, "percent_of_heat_by_frequency_cm-1": {"0 to 20": 12, "20 to 40": 23, "40 to 60": 27, "60 to 80": 20, "80 to 100": 9, "100 to 120": 4, "120 to 140": 3, "over 140": 2}, "percent_of_heat_by_branch": {"1": 17, "2": 18, "3": 30, "4": 6, "5": 7, "6": 5, "7 to 18": 18}, "modes_that_carry_the_most_heat": [{"branch": 3, "at": "q = (1/15, 0, 0)", "equivalent_wavevectors": 6, "frequency_cm-1": 26, "speed_km_per_s": 4.5, "lifetime_ps": 32, "percent_of_heat": 4.4}, {"branch": 3, "at": "q = (1/15, 0, 1/9)", "equivalent_wavevectors": 12, "frequency_cm-1": 29, "speed_km_per_s": 4.2, "lifetime_ps": 19, "percent_of_heat": 3.6}, {"branch": 3, "at": "q = (0, 0, 1/9)", "equivalent_wavevectors": 2, "frequency_cm-1": 15, "speed_km_per_s": 3.4, "lifetime_ps": 150, "percent_of_heat": 2.9}, {"branch": 1, "at": "q = (1/15, 0, 1/9)", "equivalent_wavevectors": 12, "frequency_cm-1": 16, "speed_km_per_s": 2.2, "lifetime_ps": 52, "percent_of_heat": 2.7}, {"branch": 2, "at": "q = (1/15, 0, 0)", "equivalent_wavevectors": 6, "frequency_cm-1": 14, "speed_km_per_s": 2.4, "lifetime_ps": 55, "percent_of_heat": 2.1}, {"branch": 3, "at": "q = (1/15, 1/15, 1/9)", "equivalent_wavevectors": 12, "frequency_cm-1": 46, "speed_km_per_s": 4.0, "lifetime_ps": 13, "percent_of_heat": 1.8}, {"branch": 3, "at": "q = (2/15, 0, 1/9)", "equivalent_wavevectors": 12, "frequency_cm-1": 52, "speed_km_per_s": 4.0, "lifetime_ps": 13, "percent_of_heat": 1.7}, {"branch": 3, "at": "q = (1/15, 1/15, 0)", "equivalent_wavevectors": 6, "frequency_cm-1": 44, "speed_km_per_s": 4.2, "lifetime_ps": 20, "percent_of_heat": 1.7}], "heat_capacity_weighted_anharmonic_linewidth_percent_of_frequency": 2.1, "cubic_forces_at_classical_thermal_displacements_percent_of_harmonic": 22, "four_phonon_percent_of_heat_carrying_phonons_scattering": 14, "tunnelling_percent_of_conductivity": 3}, "ground_state": {"method": "r²SCAN", "program": "dft", "energy_above_hull_meV_per_atom": 0, "magnetic_order": "none"}, "notes_on_the_results": {"notes": ["The conductivity would be 18% higher without four-phonon scattering, and unchanged in the relaxation-time approximation.", "Our own correction for the longest sound waves, which phono3py's mesh samples poorly, gives 8% of the conductivity.", "Tunnelling isn't calculated again for the mean values without four-phonon scattering, with one isotope of each element and in grains, but is held at 0.08 W/(m K).", "By the fitted force constants, the lowest optical mode at Γ is 60 cm⁻¹, moving the atoms mostly along c, with 61% of its kinetic energy on As and 38% on Ag; and the lowest mode of the waves that double the cell, at A, is 41 cm⁻¹, moving the atoms mostly perpendicular to c, with 45% of its kinetic energy on Ag, 28% on Sr and 27% on As.", "A separate calculation of its harmonic spectrum, by frozen waves, found no imaginary mode at its own wavevectors.", "The remaining notes are on the crystal's structure and ground state.", "Learned potentials relaxed some other structures of this formula and put them higher, and DFT didn't calculate them, so one may still be lower.", "In r²SCAN, a gap as narrow as this crystal's is often half the real one, or less."]}, "run_times": {"this_property": ["Drawing of randomly displaced supercells: 1 s on 4 vCPUs (AMD EPYC).", "r²SCAN single point, 94 runs: from 15 s (18 atoms, 54 k-points) to 71 s (30 atoms, 64 k-points) on 16 vCPUs, summing to 46 min.", "r²SCAN single point, 2 runs (18 atoms, 36 k-points): 41 to 42 s each on 4 vCPUs (AMD EPYC).", "phono3py and FourPhonon, phonon Boltzmann transport with three-phonon scattering and randomly sampled four-phonon processes, after a fit of force constants to given forces (6 atoms, 2,025 three-phonon q-points): 2.7 min on 16 vCPUs (AMD EPYC).", "Together these used 13 vCPU-hours."]}}